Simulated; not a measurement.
{"material": "β-Al₁.₂₅Ga₀.₇₅O₃/β-Al₀.₅Ga₁.₅O₃ on β-Ga₂O₃(010)", "family": "junctions of β-Ga₂O₃'s alloys", "design": {"substrate": "beta-Ga2O3", "face": "010", "first": "beta-Al1.25Ga0.75O3", "second": "beta-Al0.5Ga1.5O3"}, "junction": "β-Al₁.₂₅Ga₀.₇₅O₃/β-Al₀.₅Ga₁.₅O₃ on β-Ga₂O₃(010)", "structure": "β-gallia", "substrate": "β-Ga₂O₃", "face": "(010)", "method": {"program": "dft", "version": "0.2.0 for most permittivities and relaxations of superlattices", "settings": "PAW at 520 eV. Each layer is relaxed in r²SCAN as a strained bulk crystal. Its band edges are those of a dielectric-dependent hybrid, which is PBE0 with its share of exact exchange set once to the inverse of the layer's electronic permittivity in r²SCAN. r²SCAN adds the shifts from a finer k-mesh and from spin–orbit coupling. The potentials at the atoms of an r²SCAN superlattice line up the two layers, whose middles are held while the interfaces relax, and the barriers are the mean of its two interfaces'."}, "check_against_measurements": {"summary": "The barrier for electrons was compared with 10 measured junctions of β-(Al,Ga)₂O₃ on β-Ga₂O₃ (Bhuiyan et al., 2020, 2021 and 2023; Wakabayashi et al., 2018), each a valence offset from photoemission plus measured gaps, with up to 52% Al, which was rounded to eighths. Its mean error was 0.07 eV in a value and 0.12 eV in a change between two junctions, but nine of the ten come from one laboratory and are uncertain by 0.15 to 0.2 eV, and four are on (100), which isn't offered here since its calculated value depends by up to 0.2 eV on where the alloy's cell is cut. The barrier for holes, on which the type of alignment rests, failed its check, and the face's effect, alloys with In or more Al, other substrates and the gaps are unchecked.", "properties": {"barrier for electrons": {"bar": "met", "least_change_taken_as_resolved": "0.2 eV"}}, "failed": {"barrier for holes": "an error in a change of 0.133 eV, against a bar of 0.06 and 0.125 for predicting no change"}}, "warnings": "An alloy is one small ordered cell, the interfaces are undoped, and the atoms don't vibrate. Whether a layer could be grown, or would relax its strain, separate or take another structure, is untested.", "definitions": "The barrier for electrons is the second layer's conduction edge less the first's, and that for holes is the first's valence edge less the second's. Of the four methods, the last is the result, and the only one that the check against measurements speaks of. The substrate only sets the lattice in the plane. Strain is positive under tension, against a lattice that in an alloy is interpolated linearly between calculated ones.", "barriers_from_the_first_layer_into_the_second_eV": {"r²SCAN": {"electrons": -0.729, "holes": 0.092}, "HSE06": {"electrons": -0.694, "holes": 0.052}, "dielectric-dependent hybrid": {"electrons": -0.795, "holes": -0.133}, "that hybrid with spin–orbit coupling": {"electrons": -0.795, "holes": -0.132}}, "calculated_alignment": "straddling (type I)", "layers": [{"material": "β-Al₁.₂₅Ga₀.₇₅O₃", "is_an_ordered_model_of_an_alloy": true, "strains_along_the_cell_vectors_in_the_plane_percent": [2.09, 2.33], "principal_strains_in_the_plane_percent": [2.06, 2.43], "strain_along_the_growth_percent": -1.56, "mean_bonds_A": {"Al–O": 1.946, "Al–O in tetrahedra": 1.797, "Ga–O in tetrahedra": 1.852}, "electronic_permittivity_r2scan": 3.28, "share_of_exact_exchange": 0.305, "orbitals_of_the_edges_r2scan": {"valence": {"O 2p": 0.98, "Al 3p": 0.006, "Ga 4p": 0.006}, "conduction": {"O 2s": 0.295, "O 2p": 0.07, "Al 3s": 0.232, "Al 3p": 0.006, "Ga 4s": 0.376, "Ga 4p": 0.022}}, "gap_eV": {"r²SCAN": 3.914, "HSE06": 5.047, "dielectric-dependent hybrid": 6.367, "that hybrid with spin–orbit coupling": 6.367}, "structure_before_relaxing_A": {"symbols": ["O", "O", "O", "O", "O", "O", "O", "O", "O", "O", "O", "O", "Al", "Al", "Al", "Al", "Al", "Ga", "Ga", "Ga"], "cell": [[5.809, 0.0, 0.0], [-2.925066, 11.899769, 0.0], [0.0, 0.0, 2.918885]], "positions": [[0.156354, 1.963462, 0.0], [2.764431, 2.05866, 0.0], [0.04208, 5.902285, 0.0], [2.841854, 5.997484, 0.0], [0.119503, 9.841109, 0.0], [2.72758, 9.936307, 0.0], [4.304387, 0.047599, 1.459442], [1.582036, 3.891225, 1.459442], [4.190113, 3.986423, 1.459442], [-1.306179, 7.913346, 1.459442], [1.301898, 8.008545, 1.459442], [-1.420453, 11.85217, 1.459442], [2.990452, 4.045922, 0.0], [-0.106518, 7.853848, 0.0], [1.356015, 1.903963, 1.459442], [1.527919, 9.995806, 1.459442], [4.354899, 1.070979, 0.0], [-1.470965, 10.82879, 0.0], [-0.008432, 4.878905, 1.459442], [2.892366, 7.020864, 1.459442]]}, "structure_after_relaxing_A": {"symbols": ["O", "O", "O", "O", "O", "O", "O", "O", "O", "O", "O", "O", "Al", "Al", "Al", "Al", "Al", "Ga", "Ga", "Ga"], "cell": [[5.809, 0.0, 0.0], [-2.925066, 11.899769, 0.0], [0.0, 0.0, 2.911936]], "positions": [[0.163925, 1.878439, 0.0], [2.797499, 2.056325, 0.0], [0.053176, 5.965688, 0.0], [2.836162, 5.921722, 0.0], [0.130848, 9.830662, 0.0], [2.664833, 9.999186, 0.0], [4.303023, 0.070143, 1.455968], [1.584389, 3.829642, 1.455968], [4.149592, 4.006646, 1.455968], [-1.25969, 7.895209, 1.455968], [1.298085, 8.052184, 1.455968], [-1.403967, 11.906521, 1.455968], [2.960225, 4.025649, 0.0], [-0.058758, 7.851049, 0.0], [1.377301, 1.873881, 1.455968], [1.480697, 10.052212, 1.455968], [4.361417, 1.082642, 0.0], [-1.487827, 10.809181, 0.0], [-0.015688, 4.853231, 1.455968], [2.904098, 7.037479, 1.455968]]}}, {"material": "β-Al₀.₅Ga₁.₅O₃", "is_an_ordered_model_of_an_alloy": true, "strains_along_the_cell_vectors_in_the_plane_percent": [0.83, 0.92], "principal_strains_in_the_plane_percent": [0.82, 0.96], "strain_along_the_growth_percent": -0.83, "mean_bonds_A": {"Al–O": 1.945, "Ga–O": 1.995, "Ga–O in tetrahedra": 1.848}, "electronic_permittivity_r2scan": 3.57, "share_of_exact_exchange": 0.28, "orbitals_of_the_edges_r2scan": {"valence": {"O 2p": 0.983, "Ga 4p": 0.006, "Ga 3d": 0.006}, "conduction": {"O 2s": 0.303, "O 2p": 0.046, "Al 3s": 0.075, "Ga 4s": 0.559, "Ga 4p": 0.016}}, "gap_eV": {"r²SCAN": 3.278, "HSE06": 4.406, "dielectric-dependent hybrid": 5.439, "that hybrid with spin–orbit coupling": 5.44}, "structure_before_relaxing_A": {"symbols": ["O", "O", "O", "O", "O", "O", "O", "O", "O", "O", "O", "O", "Al", "Al", "Ga", "Ga", "Ga", "Ga", "Ga", "Ga"], "cell": [[5.809, 0.0, 0.0], [-2.925066, 11.899769, 0.0], [0.0, 0.0, 2.991042]], "positions": [[0.156354, 1.963462, 0.0], [2.764431, 2.05866, 0.0], [0.04208, 5.902285, 0.0], [2.841854, 5.997484, 0.0], [0.119503, 9.841109, 0.0], [2.72758, 9.936307, 0.0], [4.304387, 0.047599, 1.495521], [1.582036, 3.891225, 1.495521], [4.190113, 3.986423, 1.495521], [-1.306179, 7.913346, 1.495521], [1.301898, 8.008545, 1.495521], [-1.420453, 11.85217, 1.495521], [2.990452, 4.045922, 0.0], [-0.106518, 7.853848, 0.0], [1.356015, 1.903963, 1.495521], [1.527919, 9.995806, 1.495521], [4.354899, 1.070979, 0.0], [-1.470965, 10.82879, 0.0], [-0.008432, 4.878905, 1.495521], [2.892366, 7.020864, 1.495521]]}, "structure_after_relaxing_A": {"symbols": ["O", "O", "O", "O", "O", "O", "O", "O", "O", "O", "O", "O", "Al", "Al", "Ga", "Ga", "Ga", "Ga", "Ga", "Ga"], "cell": [[5.809, 0.0, 0.0], [-2.925066, 11.899769, 0.0], [0.0, 0.0, 2.982012]], "positions": [[0.155898, 1.981749, 0.0], [2.794061, 2.137197, 0.0], [0.035914, 5.950538, 0.0], [2.84802, 5.949231, 0.0], [0.089873, 9.762572, 0.0], [2.728036, 9.91802, 0.0], [4.297626, 0.031885, 1.491006], [1.61184, 3.928555, 1.491006], [4.146273, 4.044425, 1.491006], [-1.262339, 7.855344, 1.491006], [1.272094, 7.971214, 1.491006], [-1.413692, 11.867884, 1.491006], [2.977465, 4.0897, 0.0], [-0.093531, 7.810069, 0.0], [1.386395, 1.920402, 1.491006], [1.497539, 9.979367, 1.491006], [4.353545, 1.100213, 0.0], [-1.469611, 10.799557, 0.0], [-0.017654, 4.879998, 1.491006], [2.901588, 7.019771, 1.491006]]}}], "superlattice": {"thicknesses_A": {"β-Al₀.₅Ga₁.₅O₃": 10.4, "β-Al₁.₂₅Ga₀.₇₅O₃": 10.2}, "atoms_held": [2, 5, 9, 12, 16, 19, 22, 25, 29, 32, 36, 39, 44, 47, 50, 53, 58, 61, 64, 67, 71, 74, 78, 81, 85, 88, 93, 96, 100, 103, 107, 110, 113, 116, 121, 124, 127, 130, 135, 138], "structure_before_relaxing_A": {"symbols": ["O", "O", "O", "O", "O", "O", "O", "O", "O", "O", "O", "O", "O", "O", "O", "O", "O", "O", "O", "O", "O", "O", "O", "O", "O", "O", "O", "O", "O", "O", "O", "O", "O", "O", "O", "O", "O", "O", "O", "O", "O", "O", "Al", "Al", "Al", "Al", "Al", "Al", "Al", "Ga", "Ga", "Ga", "Ga", "Ga", "Ga", "Ga", "Ga", "Ga", "Ga", "Ga", "Ga", "Ga", "Ga", "Ga", "Ga", "Ga", "Ga", "Ga", "Ga", "Ga", "O", "O", "O", "O", "O", "O", "O", "O", "O", "O", "O", "O", "O", "O", "O", "O", "O", "O", "O", "O", "O", "O", "O", "O", "O", "O", "O", "O", "O", "O", "O", "O", "O", "O", "O", "O", "O", "O", "O", "O", "O", "O", "Al", "Al", "Al", "Al", "Al", "Al", "Al", "Al", "Al", "Al", "Al", "Al", "Al", "Al", "Al", "Al", "Al", "Ga", "Ga", "Ga", "Ga", "Ga", "Ga", "Ga", "Ga", "Ga", "Ga", "Ga"], "cell": [[5.809, 0.0, 0.0], [-2.925066, 11.899769, 0.0], [0.0, 0.0, 20.628818]], "positions": [[0.155898, 1.981749, 0.0], [0.155898, 1.981749, 2.982012], [0.155898, 1.981749, 5.964024], [0.155898, 1.981749, 8.946036], [2.794061, 2.137197, 2.982012], [2.794061, 2.137197, 5.964024], [2.794061, 2.137197, 8.946036], [0.035914, 5.950538, 0.0], [0.035914, 5.950538, 2.982012], [0.035914, 5.950538, 5.964024], [0.035914, 5.950538, 8.946036], [2.84802, 5.949231, 2.982012], [2.84802, 5.949231, 5.964024], [2.84802, 5.949231, 8.946036], [0.089873, 9.762572, 0.0], [0.089873, 9.762572, 2.982012], [0.089873, 9.762572, 5.964024], [0.089873, 9.762572, 8.946036], [2.728036, 9.91802, 2.982012], [2.728036, 9.91802, 5.964024], [2.728036, 9.91802, 8.946036], [4.297626, 0.031885, 1.491006], [4.297626, 0.031885, 4.473018], [4.297626, 0.031885, 7.45503], [1.61184, 3.928555, 1.491006], [1.61184, 3.928555, 4.473018], [1.61184, 3.928555, 7.45503], [1.61184, 3.928555, 10.437042], [4.146273, 4.044425, 1.491006], [4.146273, 4.044425, 4.473018], [4.146273, 4.044425, 7.45503], [-1.262339, 7.855344, 1.491006], [-1.262339, 7.855344, 4.473018], [-1.262339, 7.855344, 7.45503], [-1.262339, 7.855344, 10.437042], [1.272094, 7.971214, 1.491006], [1.272094, 7.971214, 4.473018], [1.272094, 7.971214, 7.45503], [-1.413692, 11.867884, 1.491006], [-1.413692, 11.867884, 4.473018], [-1.413692, 11.867884, 7.45503], [-1.413692, 11.867884, 10.437042], [2.977465, 4.0897, 0.0], [2.977465, 4.0897, 2.982012], [2.977465, 4.0897, 5.964024], [2.977465, 4.0897, 8.946036], [-0.093531, 7.810069, 2.982012], [-0.093531, 7.810069, 5.964024], [-0.093531, 7.810069, 8.946036], [1.386395, 1.920402, 1.491006], [1.386395, 1.920402, 4.473018], [1.386395, 1.920402, 7.45503], [1.497539, 9.979367, 1.491006], [1.497539, 9.979367, 4.473018], [1.497539, 9.979367, 7.45503], [1.497539, 9.979367, 10.437042], [4.353545, 1.100213, 0.0], [4.353545, 1.100213, 2.982012], [4.353545, 1.100213, 5.964024], [4.353545, 1.100213, 8.946036], [-1.469611, 10.799557, 2.982012], [-1.469611, 10.799557, 5.964024], [-1.469611, 10.799557, 8.946036], [-0.017654, 4.879998, 1.491006], [-0.017654, 4.879998, 4.473018], [-0.017654, 4.879998, 7.45503], [2.901588, 7.019771, 1.491006], [2.901588, 7.019771, 4.473018], [2.901588, 7.019771, 7.45503], [2.901588, 7.019771, 10.437042], [0.163925, 1.878439, 11.89301], [0.163925, 1.878439, 14.804946], [0.163925, 1.878439, 17.716882], [2.797499, 2.056325, 11.89301], [2.797499, 2.056325, 14.804946], [2.797499, 2.056325, 17.716882], [2.797499, 2.056325, 0.0], [0.053176, 5.965688, 11.89301], [0.053176, 5.965688, 14.804946], [0.053176, 5.965688, 17.716882], [2.836162, 5.921722, 11.89301], [2.836162, 5.921722, 14.804946], [2.836162, 5.921722, 17.716882], [2.836162, 5.921722, 0.0], [0.130848, 9.830662, 11.89301], [0.130848, 9.830662, 14.804946], [0.130848, 9.830662, 17.716882], [2.664833, 9.999186, 11.89301], [2.664833, 9.999186, 14.804946], [2.664833, 9.999186, 17.716882], [2.664833, 9.999186, 0.0], [4.303023, 0.070143, 10.437042], [4.303023, 0.070143, 13.348978], [4.303023, 0.070143, 16.260914], [4.303023, 0.070143, 19.17285], [1.584389, 3.829642, 13.348978], [1.584389, 3.829642, 16.260914], [1.584389, 3.829642, 19.17285], [4.149592, 4.006646, 10.437042], [4.149592, 4.006646, 13.348978], [4.149592, 4.006646, 16.260914], [4.149592, 4.006646, 19.17285], [-1.25969, 7.895209, 13.348978], [-1.25969, 7.895209, 16.260914], [-1.25969, 7.895209, 19.17285], [1.298085, 8.052184, 10.437042], [1.298085, 8.052184, 13.348978], [1.298085, 8.052184, 16.260914], [1.298085, 8.052184, 19.17285], [1.521099, 0.006752, 13.348978], [1.521099, 0.006752, 16.260914], [1.521099, 0.006752, 19.17285], [2.960225, 4.025649, 11.89301], [2.960225, 4.025649, 14.804946], [2.960225, 4.025649, 17.716882], [-0.058758, 7.851049, 11.89301], [-0.058758, 7.851049, 14.804946], [-0.058758, 7.851049, 17.716882], [-0.058758, 7.851049, 0.0], [1.377301, 1.873881, 10.437042], [1.377301, 1.873881, 13.348978], [1.377301, 1.873881, 16.260914], [1.377301, 1.873881, 19.17285], [1.480697, 10.052212, 13.348978], [1.480697, 10.052212, 16.260914], [1.480697, 10.052212, 19.17285], [4.361417, 1.082642, 11.89301], [4.361417, 1.082642, 14.804946], [4.361417, 1.082642, 17.716882], [-1.487827, 10.809181, 11.89301], [-1.487827, 10.809181, 14.804946], [-1.487827, 10.809181, 17.716882], [-1.487827, 10.809181, 0.0], [-0.015688, 4.853231, 10.437042], [-0.015688, 4.853231, 13.348978], [-0.015688, 4.853231, 16.260914], [-0.015688, 4.853231, 19.17285], [2.904098, 7.037479, 13.348978], [2.904098, 7.037479, 16.260914], [2.904098, 7.037479, 19.17285]]}, "structure_after_relaxing_A": {"symbols": ["O", "O", "O", "O", "O", "O", "O", "O", "O", "O", "O", "O", "O", "O", "O", "O", "O", "O", "O", "O", "O", "O", "O", "O", "O", "O", "O", "O", "O", "O", "O", "O", "O", "O", "O", "O", "O", "O", "O", "O", "O", "O", "Al", "Al", "Al", "Al", "Al", "Al", "Al", "Ga", "Ga", "Ga", "Ga", "Ga", "Ga", "Ga", "Ga", "Ga", "Ga", "Ga", "Ga", "Ga", "Ga", "Ga", "Ga", "Ga", "Ga", "Ga", "Ga", "Ga", "O", "O", "O", "O", "O", "O", "O", "O", "O", "O", "O", "O", "O", "O", "O", "O", "O", "O", "O", "O", "O", "O", "O", "O", "O", "O", "O", "O", "O", "O", "O", "O", "O", "O", "O", "O", "O", "O", "O", "O", "O", "O", "Al", "Al", "Al", "Al", "Al", "Al", "Al", "Al", "Al", "Al", "Al", "Al", "Al", "Al", "Al", "Al", "Al", "Ga", "Ga", "Ga", "Ga", "Ga", "Ga", "Ga", "Ga", "Ga", "Ga", "Ga"], "cell": [[5.809, 0.0, 0.0], [-2.925066, 11.899769, 0.0], [0.0, 0.0, 20.628818]], "positions": [[0.17966, 1.953971, -0.044133], [0.154723, 1.983616, 2.978603], [0.155898, 1.981749, 5.964024], [0.192202, 1.963675, 9.000444], [2.789677, 2.134891, 2.983427], [2.794061, 2.137197, 5.964024], [2.774911, 2.122127, 8.977764], [0.044387, 5.959983, 0.023834], [0.036988, 5.957091, 2.986432], [0.035914, 5.950538, 5.964024], [0.040033, 5.951083, 8.935222], [2.847982, 5.945995, 2.985536], [2.84802, 5.949231, 5.964024], [2.841668, 5.93454, 8.933866], [0.111746, 9.797764, -0.030226], [0.094383, 9.76509, 2.982233], [0.089873, 9.762572, 5.964024], [0.095677, 9.783527, 8.942805], [2.726727, 9.916317, 2.976944], [2.728036, 9.91802, 5.964024], [2.733341, 9.945122, 8.950044], [4.300736, 0.043925, 1.485735], [4.297626, 0.031885, 4.473018], [4.306767, 0.049957, 7.470465], [1.608434, 3.919066, 1.494994], [1.61184, 3.928555, 4.473018], [1.609777, 3.922552, 7.455513], [1.591246, 3.856347, 10.432399], [4.148571, 4.030691, 1.504052], [4.146273, 4.044425, 4.473018], [4.148339, 4.029884, 7.450891], [-1.262118, 7.874699, 1.497739], [-1.262339, 7.855344, 4.473018], [-1.262555, 7.857927, 7.452132], [-1.262619, 7.873827, 10.413573], [1.278176, 7.985861, 1.490851], [1.272094, 7.971214, 4.473018], [1.274858, 7.978216, 7.456077], [-1.417647, 11.860408, 1.507273], [-1.413692, 11.867884, 4.473018], [-1.408412, 11.875641, 7.440979], [-1.402279, 11.918217, 10.404634], [2.967476, 4.065886, 0.027194], [2.974727, 4.080948, 2.988717], [2.977465, 4.0897, 5.964024], [2.969613, 4.0664, 8.932974], [-0.089622, 7.819505, 2.986752], [-0.093531, 7.810069, 5.964024], [-0.084287, 7.821358, 8.935046], [1.375251, 1.90631, 1.477872], [1.386395, 1.920402, 4.473018], [1.379364, 1.917096, 7.46986], [1.506809, 9.997967, 1.477029], [1.497539, 9.979367, 4.473018], [1.500207, 9.995159, 7.458412], [1.50559, 10.024081, 10.438064], [4.357503, 1.094915, -0.020941], [4.350905, 1.104046, 2.981006], [4.353545, 1.100213, 5.964024], [4.364829, 1.120388, 8.968445], [-1.468483, 10.793104, 2.991536], [-1.469611, 10.799557, 5.964024], [-1.461796, 10.824499, 8.937777], [-0.019333, 4.877589, 1.505042], [-0.017654, 4.879998, 4.473018], [-0.020254, 4.876401, 7.449244], [2.905947, 7.023133, 1.502439], [2.901588, 7.019771, 4.473018], [2.901245, 7.020318, 7.452623], [2.905289, 7.020772, 10.411339], [0.176017, 1.892066, 11.894541], [0.163925, 1.878439, 14.804946], [0.164978, 1.882793, 17.71188], [2.803419, 2.070123, 11.881723], [2.797499, 2.056325, 14.804946], [2.800828, 2.061021, 17.722126], [2.773782, 2.113645, -0.020429], [0.04693, 5.954503, 11.879302], [0.053176, 5.965688, 14.804946], [0.050866, 5.961962, 17.719829], [2.837653, 5.924693, 11.882824], [2.836162, 5.921722, 14.804946], [2.837958, 5.928442, 17.720906], [2.842343, 5.939362, 0.022464], [0.111086, 9.809087, 11.931183], [0.130848, 9.830662, 14.804946], [0.127021, 9.822594, 17.71193], [2.708859, 9.973633, 11.950142], [2.664833, 9.999186, 14.804946], [2.674542, 9.985057, 17.704557], [2.698237, 9.9633, -0.050753], [4.30735, 0.078773, 10.480642], [4.306643, 0.074693, 13.349945], [4.303023, 0.070143, 16.260914], [4.298554, 0.020695, 19.113915], [1.586026, 3.832385, 13.349655], [1.584389, 3.829642, 16.260914], [1.589332, 3.854936, 19.163424], [4.145591, 4.025616, 10.406179], [4.149164, 4.005107, 13.340911], [4.149592, 4.006646, 16.260914], [4.146323, 4.023807, 19.187522], [-1.258501, 7.876913, 13.348771], [-1.25969, 7.895209, 16.260914], [-1.257374, 7.877788, 19.179913], [1.280338, 7.991713, 10.418046], [1.295805, 8.043424, 13.349517], [1.298085, 8.052184, 16.260914], [1.295253, 8.039076, 19.17329], [1.529367, 0.019177, 13.349232], [1.521099, 0.006752, 16.260914], [1.521495, 0.021465, 19.189511], [2.963144, 4.043093, 11.876756], [2.960225, 4.025649, 14.804946], [2.961245, 4.043027, 17.723995], [-0.072281, 7.832881, 11.885213], [-0.058758, 7.851049, 14.804946], [-0.063392, 7.842826, 17.71783], [-0.076324, 7.831452, 0.019725], [1.397909, 1.90593, 10.448926], [1.380654, 1.884431, 13.35611], [1.377301, 1.873881, 16.260914], [1.393915, 1.89954, 19.148637], [1.479395, 10.043405, 13.361423], [1.480697, 10.052212, 16.260914], [1.480351, 10.0174, 19.152842], [4.371427, 1.108102, 11.912131], [4.361417, 1.082642, 14.804946], [4.364275, 1.086588, 17.704045], [-1.471519, 10.832645, 11.88359], [-1.487827, 10.809181, 14.804946], [-1.486501, 10.81563, 17.728028], [-1.475236, 10.806589, 0.010927], [-0.014263, 4.857886, 10.407868], [-0.016122, 4.855861, 13.344192], [-0.015688, 4.853231, 16.260914], [-0.015376, 4.859893, 19.186231], [2.900987, 7.035491, 13.344807], [2.904098, 7.037479, 16.260914], [2.903266, 7.039032, 19.182757]]}}, "run_times": ["r²SCAN relaxation of a strained layer in the DFT code, 2 runs (20 atoms): 44 to 55 s each on 16 vCPUs (AMD EPYC).", "r²SCAN bands and permittivity of a strained layer in the DFT code, 2 runs (20 atoms): 262 to 293 s each on 16 vCPUs (AMD EPYC).", "r²SCAN, HSE06, dielectric-dependent hybrid and spin–orbit levels of a strained layer in the DFT code, 2 runs (20 atoms): 68 to 74 s each on 16 vCPUs (AMD EPYC).", "r²SCAN relaxation of the superlattice (140 atoms): 93 s on 16 vCPUs (AMD EPYC)."]}